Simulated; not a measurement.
{"formula": "Gd2Ru2O7", "space_group": "Fd-3m", "property": "altermagnetism and spin splitting", "method": {"name": "r²SCAN", "program": "dft", "known_error": "Its classing of a given order agreed with a second analysis for all 137 antiferromagnets in our tests, so it is as sure as the calculated order and structure."}, "notes": ["These values belong to the calculated collinear order, which may well not be the real one, and another order would have others.", "The remaining notes are on the crystal's structure and ground state.", "r²SCAN can choose the wrong magnetic order, or give one to a crystal that really has none."], "caution": "Some of these results are doubtful; see the notes after them.", "structure": {"origin_choice": 2, "cell": {"a": 10.233}, "sites": [["Gd", "16c", 0, 0, 0], ["Ru", "16d", 0.5, 0.5, 0.5], ["O", "8a", 0.125, 0.125, 0.125], ["O", "48f", 0.416, 0.125, 0.125]], "relaxed_in": "r²SCAN", "starting_structure": "a calculated one from the Materials Project"}, "values": {"is_altermagnet": false, "largest_spin_moment_within_a_sphere_μB": 6.83, "best_other_order_less_best_altermagnet_meV_per_magnetic_atom": null}, "ground_state": {"method": "r²SCAN", "program": "dft", "energy_above_hull_meV_per_atom": 0, "magnetic_order": "antiferromagnetic", "kind_of_order_is_decided_in_this_method": false}, "notes_on_the_results": {"notes": ["In the calculated order, Ru spins are opposed in 2/3 of the Ru–Ru pairs at 3.62 Å. In the calculated order, Gd spins are opposed in 2/3 of the Gd–Gd pairs at 3.62 Å. The real crystal's pattern can be another.", "It isn't an altermagnet, since a translation takes one spin's atoms to the other's, which makes the two spins' bands the same at every k-point. Of the orders that were searched, the best altermagnet lies within 1 meV per magnetic atom of it, which is too close to rank. That compares the best order of each sort on the structure and k-points of the search's rougher runs, and so leaves out what each gains by relaxing.", "The remaining notes are on the crystal's structure and ground state.", "The magnetic order is undecided, since the states that were compared may fill their orbitals differently.", "In its magnetic order, a distortion shifts atoms by up to 0.02 Å, which is averaged out in the structure that is given.", "Without a U, the gap in r²SCAN of a compound with moments on an open d shell can be several times too narrow.", "The ground state leaves out spin–orbit coupling, which is strong on Ru, and can change or remove the moments, and with them the order and any gap."]}}